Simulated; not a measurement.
{"molecule": "SiHFBr", "what": "The cross section and rate for the ionisation of bromofluorosilyl radical by electrons, with its polarisability, in the gas", "formula": "HBrFSi", "about": "Each species is calculated as one molecule in vacuum, in its lowest form found. Molecules are chosen to fill series, and some have never been made.", "series": ["The ions of SiFBrX, in the gas", "The ions of SiHBrX, in the gas", "The ions of SiHFX, in the gas", "The ions of SiHₙFBr, in the gas", "The ions of SiHFₙBr, in the gas", "The ions of SiHFBrₙ, in the gas"], "method": {"structure": "The lowest form found of the neutral, a doublet, from starts that the learned potential OrbMol-v2 proposed. It was relaxed in ωB97X-D3(BJ), in PySCF.", "cross_section": "The binary-encounter-Bethe (BEB) model of Kim and Rudd (Phys. Rev. A 50, 3954), a formula with no fitted constant, on the binding and kinetic energies of Hartree–Fock orbitals from PySCF 2.15.1. Those are in def2-TZVP. The level with the largest share (93%) of the orbital that ωB97X-D3(BJ)'s ion lacks is moved to ωB97M-V's vertical ionisation energy, as is any that lies above that, and the others keep Hartree–Fock's energies, which are often too deep. The rates depend strongly on those levels, so they're rougher than the peak. It's the total over all the ions that a collision gives, but leaves out excitation followed by autoionisation. Orbitals of like energies are listed together. Atoms beyond Ne have that basis uncontracted, and SBKJC core potentials, after Huo and Kim (Chem. Phys. Lett. 319, 576). Ionisation from those cores is left out.", "on_G₀W₀'s_levels": "The same sum, on ωB97X-D3(BJ)'s orbitals in that basis, with their binding energies from PySCF's G₀W₀ (density-fitted, by analytic continuation), and with no level moved. Each estimates a band of the photoelectron spectrum, without spin–orbit coupling, though beyond about 20 eV a real band often breaks up into satellites. Levels that DFT puts deeper than 40 eV only keep DFT's energies, and are marked so. A level's make-up is Löwdin's, in the free atoms' orbitals. Each spin has levels of its own, which only roughly stand for the ion's multiplets.", "dipole_and_polarisability": "ωB97M-V without its VV10 term, in PySCF, with all electrons in x2c-TZVPPall and diffuse functions. The polarisability is the electronic part alone, from the dipole in small static fields."}, "checks_against_measurements": ["On 13 measured peak cross sections of main-group molecules (etchants, CO2 and halides of Si, Ga, Ge and Sn), BEB on Hartree–Fock's levels is off by a mean of 1.54 Å² (20.6%), and it misses the limits that were set beforehand (20% in values, 50% in their differences, and 85% of those with the right sign). Its mean signed error is -9.8%, and its largest is 3.71 Å². Its differences between related molecules are 38% off, and 10 of the 11 that are clearly not zero have the right sign. On those 13, BEB on G₀W₀'s levels is off by 22.7%, and misses the limits too. On 7 more (alcohols, oxides of nitrogen and C2H2), which are too few to judge, the two are off by 12.5% and 20.6%, or 16.1% and 19.5% with a rough value for SiMe4.", "The rates, and the cross sections away from the peak, aren't checked.", "On 240 measured photoelectron bands up to 20 eV, of 50 small closed-shell molecules with no metal (matched in order), G₀W₀ is off by a mean of 0.24 eV (1.6%) and at most 1.0 eV, which passes the limit of 3% that was set beforehand. On 58 measured first bands of closed shells, many with heavy atoms, G₀W₀ is off by a mean of 0.15 eV (1.3%) and at most 0.5 eV, which passes the limit of 3% that was set beforehand. Radicals' aren't checked.", "On 16 measured polarisabilities (of hydrides, halides, three metallocenes and OsO4), ωB97M-V is off by a mean of 0.31 Å³ (3.6%), which passes the limit of 6% that was set beforehand, as do its trends. It had no case like this one, so this counts as unchecked."], "vertical_ionisation_energy_eV": {"ωB97M-V": 8.96, "PBE0-D3(BJ)": 9.14, "r²SCAN-D4": 9.13, "B2GP-PLYP-D3(BJ)": 9.05, "CCSD(T)": 9.04}, "Hartree–Fock_orbitals_[binding_eV,kinetic_eV,electrons]": [[10.0, 19.7, 1, "moved to the ionisation energy"], [11.9, 18.2, 3], [12.4, 18.5, 1], [13.4, 21.4, 1], [14.0, 21.4, 1], [16.4, 28.3, 1], [17.3, 35.4, 1], [18.4, 77.5, 2], [18.7, 76.7, 2], [20.8, 64.2, 1], [21.4, 57.6, 1], [28.7, 13.0, 2], [43.6, 102.5, 2], [715.8, 1013.4, 2]], "BEB_cross_section_Å²": {"10 eV": 0.118, "12 eV": 0.356, "15 eV": 1.38, "20 eV": 3.13, "30 eV": 5.63, "50 eV": 7.53, "70 eV": 7.87, "100 eV": 7.57, "200 eV": 5.94, "500 eV": 3.47, "1000 eV": 2.1}, "its_peak": {"eV": 70, "Å²": 7.87}, "BEB_rate_coefficient_for_Maxwellian_electrons_m³_per_s": {"kT = 2 eV": {"value": 2.4e-16, "with_the_methods'_highest_and_lowest_ionisation_energies": [2.3e-16, 2.4e-16]}, "kT = 3 eV": {"value": 1.8e-15, "with_the_methods'_highest_and_lowest_ionisation_energies": [1.8e-15, 1.8e-15]}, "kT = 5 eV": {"value": 1.1e-14, "with_the_methods'_highest_and_lowest_ionisation_energies": [1.1e-14, 1.1e-14]}, "kT = 10 eV": {"value": 5.7e-14, "with_the_methods'_highest_and_lowest_ionisation_energies": [5.7e-14, 5.7e-14]}}, "on_G₀W₀'s_levels": {"G₀W₀_levels_[binding_eV,kinetic_eV,electrons,make-up]": [[9.3, 21.5, 1, "43% Si 3p, 21% Br 4p"], [11.5, 19.1, 3, "92% Br 4p"], [11.9, 19.9, 1, "83% Br 4p"], [12.9, 26.9, 1, "47% Br 4p, 21% H 1s"], [13.3, 27.8, 1, "45% Br 4p, 22% H 1s"], [15.5, 51.0, 1, "50% F 2p"], [16.0, 56.7, 1, "58% F 2p"], [16.4, 70.6, 3, "81% F 2p"], [16.7, 62.0, 1, "68% F 2p"], [18.9, 53.1, 1, "56% F 2p, 21% Si 3s"], [19.2, 46.9, 1, "47% F 2p, 27% Si 3s"], [24.8, 13.2, 2, "84% Br 4s"], [37.6, 102.7, 2, "87% F 2s"], [674.1, 1012.9, 2, "100% F 1s", "DFT's"]], "BEB_cross_section_Å²": {"10 eV": 0.0659, "12 eV": 0.352, "15 eV": 1.46, "20 eV": 3.4, "30 eV": 6.09, "50 eV": 8.12, "70 eV": 8.48, "100 eV": 8.17, "200 eV": 6.42, "500 eV": 3.75, "1000 eV": 2.27}, "its_peak": {"eV": 70, "Å²": 8.48}, "BEB_rate_coefficient_for_Maxwellian_electrons_m³_per_s": {"kT = 2 eV": 2.3e-16, "kT = 3 eV": 1.9e-15, "kT = 5 eV": 1.2e-14, "kT = 10 eV": 6.2e-14}, "agreement": "Its first level, at 9.32 eV, is 4% above ωB97M-V's vertical ionisation energy without its spin–orbit shift. Its peak is 8% above that on Hartree–Fock's levels, and its rate at kT = 3 eV is 3% above theirs."}, "in_ωB97M-V": {"dipole_moment_D": 1.22, "mean_polarisability_Å³": 7.59}, "atoms_in_ωB97X-D3(BJ)_Å": "Si 0.000 0.000 0.000; H 1.236 -0.521 -0.645; F -0.922 0.601 -1.162; Br -1.067 -1.683 0.941", "run_times": ["ωB97X-D3(BJ) relaxations of a neutral species, with its vibrations, and its single points in four functionals and with spin–orbit coupling, and its ions at that structure, its Hartree–Fock orbitals and its dipole in small fields, in PySCF (4 atoms): 173 s on 4 vCPUs (AMD EPYC).", "ωB97X-D3(BJ) single points of a neutral and its cation, with the neutral's Hartree–Fock orbitals and G0W0 levels, in PySCF (4 atoms): 32 s on 4 vCPUs (Intel Xeon)."]}